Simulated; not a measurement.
{"property": "adsorption energy", "adsorbate": "Mo(C6H6)2", "adsorbate_name": "bis(benzene)molybdenum", "adsorbate_formula": "C12H12Mo", "surface": "bare TiN(100)", "series": ["Adsorption of compounds of Mo on bare TiN(100), changing the ligands", "Adsorption of Mo(C6H6)2 on the metals, nitrides and oxides that meet in selective deposition, changing the surface"], "definition": "The energy of the slab with one adsorbate, less those of the relaxed clean slab and the free adsorbate, so that a negative one means binding. It has no zero-point, thermal or spin–orbit term.", "method": "Plane-wave PAW DFT, with a dipole correction and Gaussian smearing of 0.2 eV, extrapolated to none. r²SCAN+rVV10 relaxed the slabs at a cutoff of 570 eV with a shifted 2×2 mesh, and their energies are single points with a Γ-centred 3×3 mesh. rev-vdW-DF2 and vdW-DF2 each relaxed the lowest structure and its references again, with no search of its own (so a looser form may be lower in it) and with the slab scaled to its own lattice, at 510 eV (570 for vdW-DF2). The free adsorbate is in a box, at Γ with 0.01 eV of smearing, relaxed from a conformer that the learned potential OrbMol chose. The DFT code's cutoffs are the middle of a smooth edge, and its single points have its search for lower electronic states. The slab's runs have no spin, and that with the adsorbate was tested for a magnetic state.", "slab": "The slab was cut from the bulk crystal, with 4 atomic layers. The lowest 2 are held at the bulk's places. Its cell has 52 Ti and 52 N, and one adsorbate on one side, which is 0.86 per nm².", "search": "The learned potential PET-MAD with D3 and another learned potential proposed poses from 240 starts and 48 further moves. DFT took a few steps in 14 trials, and went on to relax 3. The search was for the whole molecule, and didn't look for its reactions, whose products may lie much lower. A further search with PET-MAD, from 80 more starts, let the molecule's ligands slip on its metal, and DFT's trials include its best whole poses. Starts were put in contact, so a barrier may lie between the gas and a structure here.", "known_errors": "Against 5 measured energies of small molecules on RuO₂, IrO₂ and TiN, r²SCAN+rVV10 failed our check. It missed them by 0.47 eV on average (41% of their mean), mostly binding too strongly. The other methods' errors in the energies were 31% in rev-vdW-DF2, 17% in vdW-DF2 and 36% in RPBE. None of those adsorbates had Mo. Against the RPA on its own structures, on Cu, Ru, Mo and TiN, r²SCAN+rVV10 bound molecules more strongly by 0.42 eV on average (44%, in 38 cases), and atoms and radicals by 0.45 eV (12%, in 17). rev-vdW-DF2 did so by 21% and 13%. In 70 random cases, two searches that were at least as thorough as this one differed by over 0.05 eV in five (by up to 1.2 eV, or about 50%), and in a sixth only one of them found a minimum with the molecule whole. So a lower structure is missed in a few per cent or more. In 25 cases, 1.3 to 2 times the area moved the energy by 0.02 eV on average (1%), and 0.19 at most. On ten metallic faces two more held layers moved CO's and O's energies by 0.06 eV on average (2%), and by 0.13 at most. ", "adsorption_energy_eV": {"r²SCAN+rVV10": -0.91, "rev-vdW-DF2": -0.72, "vdW-DF2": -0.6}, "agreement": "The 3 functionals agree on the sign. They span 0.31 eV, or 34% of r²SCAN+rVV10's value.", "log10_of_the_desorption_rate_per_s": {"about": "Only an estimate, which takes the binding energy for the barrier. Its prefactor of 1e16 per second is assumed, and could be off by two or three powers of ten. Each 0.1 eV of error in the energy is about another, and r²SCAN+rVV10 mostly binds too strongly, so the true rate is probably higher, and may lie outside the range. A reaction may come first.", "150 °C": {"r²SCAN+rVV10": 5, "range_over_the_functionals": [5, 9]}, "300 °C": {"r²SCAN+rVV10": 8, "range_over_the_functionals": [8, 11]}}, "in_r²SCAN+rVV10": {"geometry": {"about": "A bond here is a distance within 0.4 Å of the sum of two covalent radii, or 0.3 Å with H.", "binding": "No atom of it is within bonding distance of the surface, and it has no ordinary hydrogen bond.", "pair_that_comes_nearest_to_a_bond_ang": {"adsorbate C to surface Ti": 3.12}, "height_of_its_lowest_C_over_the_outermost_N_and_Ti_ang": 2.95, "its_most_changed_bonds_free_and_adsorbed_ang": {"Mo–C": [[2.276, 2.286], [2.277, 2.285], [2.277, 2.27], [2.277, 2.271]]}, "largest_move_in_the_slab_but_for_H_ang": {"N": 0.07}, "shortest_distance_to_its_periodic_images_ang": 5.75}, "parts_of_the_energy_eV": {"straining_the_slab": 0.04, "straining_the_adsorbate": 0.01, "between_its_periodic_images_without_the_slab": -0.01, "joining_the_two_in_those_shapes": -0.95}, "rVV10's_term_within_the_whole_eV": -0.6, "bader_charges_e": {"net_on_the_adsorbate's_atoms": -0.06}, "dipole_of_the_free_adsorbate_debye": 0.0, "work_function_clean_and_covered_eV": [2.78, 2.33], "d_band_centre_of_the_clean_site_from_the_fermi_level_eV": {"Ti": 0.83}, "structure": {"about": "In Å, from the slab's nearest atom, with z along the outward normal.", "cell_ang": [[10.77, 0.0, 0.0], [0.0, 10.77, 0.0], [0.0, 0.0, 27.0]], "adsorbate": ["Mo -2.48 1.67 4.66", "C -3.70 2.37 6.45", "C -2.48 3.08 6.45", "C -1.25 2.38 6.44", "C -1.24 0.96 6.43", "C -2.46 0.25 6.45", "C -3.69 0.95 6.45", "H -4.64 2.91 6.44", "H -2.48 4.17 6.44", "H -0.31 2.93 6.42", "H -0.30 0.43 6.41", "H -2.46 -0.83 6.44", "H -4.63 0.40 6.45", "C -2.50 0.25 2.89", "C -3.72 0.97 2.89", "C -3.71 2.39 2.89", "C -2.48 3.09 2.89", "C -1.25 2.37 2.88", "C -1.26 0.95 2.88", "H -2.51 -0.84 2.92", "H -4.67 0.43 2.92", "H -4.64 2.94 2.90", "H -2.47 4.18 2.91", "H -0.30 2.90 2.90", "H -0.33 0.40 2.89"], "nearest_atoms_of_the_slab": ["N 0.00 0.00 0.00", "N -4.98 3.32 0.00", "Ti -2.08 -0.40 -0.14", "Ti -2.90 3.72 -0.14", "Ti -0.43 2.07 -0.14", "Ti -4.55 1.25 -0.14", "N -0.83 4.15 0.00", "N -4.15 -0.83 0.00", "N -2.49 1.66 -0.06", "N -3.32 5.80 0.01", "N -1.66 -2.49 0.01", "N 1.66 2.49 0.01", "N -6.63 0.83 0.01", "Ti 1.24 4.56 -0.15", "Ti -6.22 -1.24 -0.15", "Ti 2.07 0.42 -0.15", "Ti -1.25 6.21 -0.15", "Ti -7.04 2.90 -0.15", "Ti -3.73 -2.90 -0.15"]}}, "as_the_other_functionals_relaxed_it": {"rev-vdW-DF2": {"lattice_longer_by_percent": 0.1, "distance_from_its_C_to_Ti_ang": 3.13}, "vdW-DF2": {"lattice_longer_by_percent": 2.5, "distance_from_its_C_to_Ti_ang": 3.33}}, "orbital_levels_from_the_vacuum_eV": {"about": "An empty level within 1.2 eV of the vacuum is left out.", "r²SCAN+rVV10": {"free_adsorbate": {"highest_filled": -3.15, "lowest_empty": -1.27}}}, "runs_below": "They are those on the slab with its adsorbate, and any that ran out of memory. The references' had like inputs, and are left out with their warnings. The first steps were stopped after six on purpose, which the DFT code can call a failure.", "run_times": ["relaxations with a learned potential, and not DFT (129 atoms): 40 s on one shared H100.", "search for poses with the learned potential PET-MAD-S 1.6.0 and D3, 2 runs (129 atoms): 1,149 to 1,842 s each on 16 vCPUs (AMD EPYC, Intel Xeon).", "r²SCAN+rVV10 first steps from several poses in the DFT code, 4 runs (129 atoms): 657 to 1,789 s each on 8 vCPUs (AMD EPYC, Intel Xeon).", "r²SCAN+rVV10 relaxation, 4 runs (129 atoms): 100 to 1,427 s each on 8 vCPUs (AMD EPYC, Intel Xeon).", "r²SCAN+rVV10 single point, 2 runs (129 atoms): 338 to 1,336 s each on 16 vCPUs (AMD EPYC).", "run in the DFT code that needed more memory: 362 s on 8 vCPUs (AMD EPYC).", "rev-vdW-DF2 relaxation (129 atoms): 625 s on 8 vCPUs (AMD EPYC).", "rev-vdW-DF2 single point (129 atoms): 113 s on 16 vCPUs (AMD EPYC).", "vdW-DF2 relaxation (129 atoms): 855 s on 8 vCPUs (AMD EPYC).", "vdW-DF2 single point (129 atoms): 204 s on 16 vCPUs (AMD EPYC)."]}